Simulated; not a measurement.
{"formula": "SrLaMnSbO6", "space_group": "Pc", "property": "electronic permittivity and Born charges", "method": {"name": "HSE06 perturbation theory, with the ions held, on the structure from r²SCAN+U (U = 1.7 eV on Mn), in its magnetic order", "program": "dft", "known_error": "In our tests of HSE06 on 15 magnetic insulators, beside four in which it gave no value or didn't finish, the electronic permittivity was typically 6% from the measured one, and no crystal's mean error was much over 10%, except in two compounds of Eu, whose values were 20 and 51% too high."}, "notes": ["The indices and the reflectance, at normal incidence, hold well below the gap and above the vibrations, and the polarisability is by Clausius and Mossotti's relation. A single permittivity is a mean over directions, and the single index and the reflectance follow from the mean electronic permittivity. The principal indices are listed lowest first, and the birefringence is their spread.", "Tensors have x along a and y in the plane of a and b, and a Born tensor is that of the atom at its site's listed position, with a row for each direction of the field. An element's sites are numbered in the structure's order.", "The structure's stability wasn't tested in HSE06.", "The values leave out spin–orbit coupling.", "The remaining notes are on the crystal's structure and ground state.", "In our tests on oxides of divalent Mn or Ni, the gap in r²SCAN with a U was mostly too narrow, by up to 1.8 eV.", "r²SCAN+U can choose the wrong magnetic order, or give one to a crystal that really has none."], "values": {"electronic_permittivity": 4.02, "refractive_index": 2.01, "principal_refractive_indices": [1.997, 2.006, 2.015], "birefringence": 0.018, "reflectance_below_the_gap": 0.112, "electronic_polarisability_Å3_per_formula_unit": 15.9, "electronic_permittivity_tensor": [[4.06, 0, 0.02], [0, 4.02, 0], [0.02, 0, 3.99]], "born_charges_e": [{"site": "Sr", "mean": 2.52, "tensor": [[2.59, 0.11, 0.02], [0.05, 2.51, 0.02], [-0.02, 0.03, 2.45]]}, {"site": "La", "mean": 4.16, "tensor": [[4.28, 0.24, 0.13], [0.25, 4.15, -0.04], [-0.05, 0.09, 4.04]]}, {"site": "Mn", "mean": 2.57, "tensor": [[2.56, 0.09, -0.11], [-0.02, 2.58, 0.06], [0.05, 0.05, 2.57]]}, {"site": "Sb", "mean": 4.58, "tensor": [[4.58, 0.1, 0.09], [0.09, 4.56, -0.13], [0.07, -0.04, 4.6]]}, {"site": "O1", "mean": -2.31, "tensor": [[-2.52, 0.24, -0.29], [0.3, -2.37, -0.18], [-0.32, -0.19, -2.04]]}, {"site": "O2", "mean": -2.28, "tensor": [[-2.46, 0.32, 0.15], [0.32, -2.29, 0.2], [0.17, 0.18, -2.08]]}, {"site": "O3", "mean": -2.33, "tensor": [[-2.17, 0.29, 0.02], [0.35, -2.76, 0.45], [0.05, 0.45, -2.06]]}, {"site": "O4", "mean": -2.28, "tensor": [[-1.89, 0.13, 0.09], [0.15, -2.23, 0.12], [0.12, 0.13, -2.73]]}, {"site": "O5", "mean": -2.34, "tensor": [[-2.59, 0.17, 0.25], [0.19, -1.73, 0.05], [0.25, 0.03, -2.7]]}, {"site": "O6", "mean": -2.28, "tensor": [[-2.37, 0.33, -0.34], [0.31, -2.41, -0.03], [-0.32, -0.03, -2.06]]}]}, "structure": {"cell": {"a": 5.692, "b": 5.775, "c": 9.881, "beta": 125.2}, "sites": [["Sr", "2a", 0, 0.2154, 0], ["La", "2a", 0.4805, 0.295, 0.4988], ["Mn", "2a", 0.2421, 0.2454, 0.7503], ["Sb", "2a", 0.743, 0.2477, 0.2506], ["O", "2a", 0.0711, 0.054, 0.296], ["O", "2a", 0.4305, 0.4549, 0.212], ["O", "2a", 0.5061, 0.035, 0.7034], ["O", "2a", 0.5781, 0.2781, 0.0113], ["O", "2a", 0.8904, 0.2282, 0.4892], ["O", "2a", 0.9936, 0.4789, 0.7959]], "relaxed_in": "r²SCAN+U (U = 1.7 eV on Mn)", "starting_structure": "a calculated one from the Materials Project"}, "ground_state": {"method": "r²SCAN+U", "program": "dft", "energy_above_hull_meV_per_atom": 0, "magnetic_order": "antiferromagnetic"}, "run_times": {"this_property": ["HSE06 single point (40 atoms, 12 k-points, spin-polarised): 50 s on 16 vCPUs (Intel Xeon 6975P-C).", "HSE06 DFPT permittivity and Born charges with their ground state (40 atoms, 12 k-points, further k-points of its own for the field's response, spin-polarised): 31 min on 32 vCPUs (AMD EPYC).", "Together these used 17 vCPU-hours."]}}